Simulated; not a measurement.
{"formula": "Sr4NiRh3O12", "space_group": "Im-3m", "property": "electric field gradients and quadrupole couplings", "method": {"name": "r²SCAN+U (U = 2.4 eV on Ni)", "program": "dft", "known_error": "In our tests on 74 crystals, none a known magnet or with a U, 83 quadrupole couplings lay typically 10% from the measured ones, but small ones can be far off, and in four salts with nearly degenerate d orbitals Fe's Mössbauer splittings were mostly 1.6 to 3 times too large."}, "notes": ["The gradients are for atoms at rest. Vzz is the tensor's principal value of largest size. A coupling is the size of eQVzz/h, for the isotope's tabulated quadrupole moment Q (Stone, IAEA, INDC(NDS)-0833, 2021). A site's number counts its element's sites in the structure's order.", "The gradients are those of the magnetic state, whose order, uneven filling of the orbitals or slight distortion can give a site a gradient or an asymmetry that the structure's symmetry forbids. Where it makes a site's atoms differ, the largest is given. An NQR line leaves out the hyperfine field of that order, which would split it.", "The remaining notes are on the crystal's structure and ground state.", "r²SCAN+U can choose the wrong magnetic order, or give one to a crystal that really has none."], "caution": "Some of these results are doubtful; see the notes after them.", "structure": {"cell": {"a": 7.868}, "sites": [["Sr", "8c", 0.25, 0.25, 0.25], ["Ni", "2a", 0, 0, 0], ["Rh", "6b", 0, 0.5, 0.5], ["O", "12d", 0.25, 0, 0.5], ["O", "12e", 0.2563, 0, 0]], "relaxed_in": "r²SCAN+U (U = 2.4 eV on Ni)", "starting_structure": "a calculated one from the Alexandria database"}, "values": {"sites": {"Sr": {"Vzz_1e21_V_per_m2": -1.2, "asymmetry": 0.0, "isotope": "87Sr", "quadrupole_coupling_size_MHz": 8.87, "highest_NQR_line_MHz": 1.48}, "Ni": {"Vzz_1e21_V_per_m2": 0.0}, "Rh": {"Vzz_1e21_V_per_m2": 0.97, "asymmetry": 0.0}, "O1": {"Vzz_1e21_V_per_m2": 15.0, "asymmetry": 0.0, "Vzz_axis": "along ⟨100⟩ (towards a neighbouring Rh)", "isotope": "17O", "quadrupole_coupling_size_MHz": 9.3, "highest_NQR_line_MHz": 2.79}, "O2": {"Vzz_1e21_V_per_m2": 9.12, "asymmetry": 0.0, "Vzz_axis": "along ⟨100⟩ (along its bonds to Ni and Rh)", "isotope": "17O", "quadrupole_coupling_size_MHz": 5.65, "highest_NQR_line_MHz": 1.69}}}, "ground_state": {"method": "r²SCAN+U", "program": "dft", "energy_above_hull_meV_per_atom": 41, "magnetic_order": "ferromagnetic"}, "notes_on_the_results": {"notes": ["By Löwdin's projections, O1's p orbital along the axis of Vzz holds 1.41 electrons, and the two across it 1.76 each on average; O2's p orbital along the axis of Vzz holds 1.52 electrons, and the two across it 1.71 each on average. These counts move charge from anions to cations, so they compare only between sites with like neighbours, and to about 0.03 electron. In our tests such counts followed large changes of a gradient, but not always those of about 10%.", "At Sr and Rh, a coarser mesh of k-points may change the gradient by up to a quarter, or by 0.04 × 10²¹ V/m² where it is small.", "The remaining notes are on the crystal's structure and ground state.", "The electrons with a U may settle in several states, and this is the lowest that a search found in this cell.", "The crystal comes out as a metal with its U, which suits insulators: a U favours moments, and an order of charges or orbitals that would open a gap can be missed.", "The ground state leaves out spin–orbit coupling, which is strong on Rh, and can change or remove the moments, and with them the order and any gap."]}, "run_times": {"this_property": ["r²SCAN+U single point with electric field gradients, 2 runs (20 atoms, spin-polarised): 18 s (8×8×8 k-mesh) and 29 s (10×10×10 k-mesh) on 16 vCPUs (AMD EPYC).", "r²SCAN+U single point (20 atoms, 8×8×8 k-mesh, spin-polarised): 51 s on 16 vCPUs (Intel Xeon).", "Together these used 26 vCPU-minutes."]}}